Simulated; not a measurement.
{"formula": "Li3PaPu2S6", "space_group": "C2/m", "property": "relaxed structure and formation energy", "method": {"name": "r²SCAN", "program": "dft", "known_error": "On compounds of Pa to Cm in our tests, with or without rVV10, it missed over 50 measured formation enthalpies by 0.07 to 0.08 eV per atom and 147 volumes by 2.2% on average."}, "notes": ["A learned potential took the relaxation's first steps, and DFT finished it. No distortion of lower symmetry was looked for, except any that an order of spins or orbitals brings, so the crystal may be unstable against one.", "The values with spin–orbit coupling rest on a further run, with no atom moved and the spins started along c. All the others leave it out. With Pa to Cm we haven't tested the coupling's effect on the formation energy against measurement, and it can differ much between functionals and between programs.", "The hull is built from a list of measured and predicted phases of these elements, in the same method. Most of those were relaxed by a learned potential and then loosely by DFT, which in a few left the potential's cell as it was.", "In our tests the cohesive energies of Th to Cm missed by up to 1 eV per atom.", "The density takes Pu's mass number as 244.", "The states at the Fermi level are averaged over about 0.1 eV.", "A label such as Li1 counts that element's sites, in the structure's order.", "Our list of phases has no other structure of this formula, so none was compared.", "Few compounds of Pa have been made, so a missing competing phase is likelier than usual.", "A partly filled 5f shell has several states in r²SCAN, and a calculation can end in one that is up to 0.1 eV per atom above the lowest, with another gap and another ranking of the magnetic orders.", "The moments on protactinium and plutonium are the spins alone, without the orbital moment, which opposes the spin and is usually as large or larger. The real moments on protactinium and plutonium, and their order, may be quite different, or they may vanish. With five 5f electrons plutonium's real moment is about 1 μB at most, and with six it is zero, so a larger spin here doesn't mean a larger real moment.", "Protactinium and plutonium have no stable isotopes, so this crystal is radioactive.", "r²SCAN puts the filled 5f levels of protactinium and plutonium too high and the empty ones too low, which can close a gap, and then makes its magnetic order unreliable.", "r²SCAN can give a metal moments that are too large, or that the real one lacks, and can choose the wrong order."], "caution": "Some of these results are doubtful; see the notes after them.", "structure": {"cell": {"a": 6.918, "b": 12.082, "c": 6.594, "beta": 110.43}, "sites": [["Li", "2a", 0, 0, 0], ["Li", "4g", 0, 0.3379, 0], ["Pa", "2d", 0, 0.5, 0.5], ["Pu", "4h", 0, 0.1672, 0.5], ["S", "4i", 0.2566, 0, 0.7509], ["S", "8j", 0.2454, 0.3384, 0.7552]], "relaxed_in": "r²SCAN", "before_relaxation": {"source": "a calculated one from the Alexandria database", "left_out_as_compressed": true, "compared_with": "the relaxed cell, which is over 3% larger"}}, "values": {"formation_energy_eV_per_atom": -1.852, "energy_above_hull_meV_per_atom": 31, "cohesive_energy_eV_per_atom": 4.79, "band_gap_eV": 0.0, "states_at_fermi_level_per_eV_per_atom": 0.51, "unenhanced_sommerfeld_coefficient_mJ_per_K2_per_mol_of_atoms": 1.2, "density_g_per_cm3": 6.0, "volume_Å3_per_atom": 21.52, "magnetic_order": "ferromagnetic", "kind_of_order_is_decided_in_this_method": false, "net_moment_μB_per_formula_unit": 12.0, "formation_energy_with_spin_orbit_eV_per_atom": -1.833, "band_gap_with_spin_orbit_eV": 0.0, "states_at_fermi_level_with_spin_orbit_per_eV_per_atom": 0.55, "dimensions_of_bonding": 3, "is_polar": false, "nearest_neighbours_Å": {"Li–S": 2.72, "Pa–S": 2.74, "Pu–S": 2.81}, "neighbours": {"Li1": "6 S (4 at 2.74 and 2 at 2.81 Å) [LiS₆ octahedron, angles 86 to 94°]", "Li2": "6 S (2 at 2.72, 2 at 2.73 and 2 at 2.87 Å) [LiS₆ octahedron, angles 84 to 94°]", "Pa": "6 S at 2.74 Å [PaS₆ octahedron]", "Pu": "6 S (2 at 2.81 and 4 at 2.83 Å) [PuS₆ octahedron, angles 86 to 93°]", "S1": "3 Li (2 at 2.73 and 1 at 2.81 Å), 1 Pa at 2.74 Å and 2 Pu at 2.81 Å", "S2": "3 Li (1 at 2.72, 1 at 2.74 and 1 at 2.87 Å), 1 Pa at 2.74 Å and 2 Pu at 2.83 Å"}, "shortest_distances_of_other_pairs_Å": {"Li–Pa": 3.83, "Li–Pu": 3.86, "Li–Li": 3.92, "Pu–Pu": 4.0}, "lowest_mixture_of_other_formulas": [{"formula": "Li2S", "space_group": "Fm-3m", "share_of_atoms": 0.375, "formation_energy_eV_per_atom": -1.511, "structure_is_from": "the Materials Project"}, {"formula": "Pu3S4", "space_group": "I-43d", "share_of_atoms": 0.314, "formation_energy_eV_per_atom": -2.21, "structure_is_by_analogy": true}, {"formula": "Pa7S12", "space_group": "P-6", "share_of_atoms": 0.183, "formation_energy_eV_per_atom": -1.924, "structure_is_by_analogy": true}, {"formula": "PaPu2S5", "space_group": "Pnma", "share_of_atoms": 0.128, "formation_energy_eV_per_atom": -2.109, "structure_is_by_analogy": true}], "energy_above_that_mixture_meV_per_atom": 31}, "notes_on_the_results": {"notes": ["Through its 6 S, each Li shares edges with 6 Li, 2 Pa and 4 Pu, and corners with 2 Pa and 4 Pu. Through its 6 S, Pa shares edges with 6 Li and 6 Pu, and corners with 6 Li. Through its 6 S, Pu shares edges with 6 Li, 3 Pa and 3 Pu, and corners with 6 Li.", "The formation energy is relative to bcc Li, tetragonal Pa, distorted δ-Pu (not its usual form, antiferromagnetic in r²SCAN, unlike the real metal) and orthorhombic S₈.", "The magnetic order is undecided, since the lowest states are too close to rank with confidence."]}, "run_times": {"relaxation_and_ground_state": ["The learned potential PET-OMat, first guess at the structure, which DFT may not use (12 atoms): 7 s on 4 vCPUs (AMD EPYC).", "r²SCAN single point (12 atoms, 36 k-points, spin-polarised): 4.5 min on 4 vCPUs (Intel Xeon).", "r²SCAN single point, 24 runs (spin-polarised): from 60 s to 26 min (both of those: 24 atoms, 96 k-points, light settings) on 16 vCPUs, summing to 99 min.", "r²SCAN relaxation (12 atoms, 180 k-points, spin-polarised, 8 steps): 3.8 min on 16 vCPUs (Intel Xeon).", "r²SCAN single point with band energies, 4 runs (12 atoms, 392 k-points, spin-polarised): from 5.5 min (bands at 15 k-points) to 7.3 min (bands at 60 k-points) on 16 vCPUs (Intel Xeon), summing to 26 min.", "r²SCAN single point with density of states (12 atoms, 80 k-points, 640-point k-mesh for the density of states, spin-polarised): 94 s on 16 vCPUs (Intel Xeon).", "r²SCAN+SOC single point with density of states (12 atoms, 80 k-points, 640-point k-mesh for the density of states): 6.1 min on 16 vCPUs (Intel Xeon).", "Together these used 37 vCPU-hours."]}}